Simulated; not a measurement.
{"series": "Core levels after adsorption of Zr(NMe2)4 on the close-packed faces of bare metals", "what_changes": "the metal", "about": "These values are gathered from the members' own records, and the series may have further members that aren't given here. A pair of members is compared in the methods that have both. The methods disagree on it if two put it in opposite orders, each by more than any stated margin, and it's otherwise too close to tell if one is within that margin. Signs are counted likewise. A percentage is null where the mean size is within the margin. Agreement between methods doesn't show that they're right.", "quantities": [{"quantity": "Zr 3d5/2 binding energy from the Fermi level, in eV", "methods_and_checks": ["Plane-wave PAW DFT in VASP 6.6.1, as the difference of total energies with and without a core hole, corrected on a surface for the hole's periodic images. Each functional takes the same structure, which r²SCAN+rVV10 in our DFT code relaxed, mostly from a learned potential's proposal. Each element's binding energies are tied to one measured line, so the functionals' agreement on their size shows little, and it's their changes between members that test them. The runs have a frozen core, and on our test molecules r²SCAN's 2p shifts of Al, Si, P and S were on average 6 to 7% larger than all-electron PySCF's, by up to 0.6 eV, and some metals' were off by as large a share or more. A small shift whose initial- and final-state parts nearly cancel can be off by a larger one. A member with unlike atoms of an element gives the sort that its note names. Unless the quantity names an element, that atom can be of another element from one member to the next, as the one that binds comes first. Outside metals each face has its own zero, its vacuum level, so a change of binding energy between faces includes that of their potentials, and spectra wouldn't show it as it stands. Members can differ in their site and coverage, and their own records have the known errors."], "members": [{"member": "bare Al(111)", "note": "3d5/2 of Zr in Zr(NMe2)4, bonded to 4 N, and to 2 Al of the surface; its sort is unchecked against measurements", "r²SCAN": 180.44, "RPBE": 180.3, "PBEsol": 180.19}, {"member": "bare Cu(111)", "note": "3d5/2 of Zr in Zr(NMe2)4, bonded to 4 N, and to Cu of the surface; its sort is unchecked against measurements", "r²SCAN": 180.4, "RPBE": 180.27, "PBEsol": 180.1}, {"member": "bare Mo(110)", "note": "3d5/2 of Zr in Zr(NMe2)4, bonded to 4 N; its sort is unchecked against measurements", "r²SCAN": 179.81, "RPBE": 179.72, "PBEsol": 179.64}, {"member": "bare Ru(0001)", "note": "3d5/2 of Zr in Zr(NMe2)4, bonded to 4 N, and to Ru of the surface; its sort is unchecked against measurements", "r²SCAN": 179.91, "RPBE": 179.78, "PBEsol": 179.68}, {"member": "bare Rh(111)", "note": "3d5/2 of Zr in Zr(NMe2)4, bonded to 4 N, and to 3 Rh of the surface; its sort is unchecked against measurements", "r²SCAN": 180.02, "RPBE": 179.88, "PBEsol": 179.75}, {"member": "bare W(110)", "note": "3d5/2 of Zr in Zr(NMe2)4, bonded to 4 N; its sort is unchecked against measurements", "r²SCAN": 179.76, "RPBE": 179.66, "PBEsol": 179.59}, {"member": "bare Ir(111)", "note": "3d5/2 of Zr in Zr(NMe2)4, bonded to 4 N, and to 2 Ir of the surface; its sort is unchecked against measurements", "r²SCAN": 180.05, "RPBE": 179.95, "PBEsol": 179.82}], "agreement": {"margin": 0.1, "all methods": {"on_each_member's_sign": {"agree": 7, "disagree": 0}, "on_each_pair's_order": {"agree": 15, "disagree": 0, "too_close_to_tell": 6}}, "RPBE against r²SCAN": {"on_each_member's_sign": {"agree": 7, "disagree": 0}, "on_each_pair's_order": {"agree": 16, "disagree": 0, "too_close_to_tell": 5}, "mean_difference": -0.119, "mean_absolute_difference_as_percent_of_the_mean_size": 0.1, "mean_absolute_difference_in_changes_between_members_as_percent_of_their_mean_size": 7.7}, "PBEsol against r²SCAN": {"on_each_member's_sign": {"agree": 7, "disagree": 0}, "on_each_pair's_order": {"agree": 15, "disagree": 0, "too_close_to_tell": 6}, "mean_difference": -0.231, "mean_absolute_difference_as_percent_of_the_mean_size": 0.1, "mean_absolute_difference_in_changes_between_members_as_percent_of_their_mean_size": 18.2}}}, {"quantity": "shift from free Zr(NMe2)4's Zr bonded to 4 N, in eV", "methods_and_checks": ["Plane-wave PAW DFT in VASP 6.6.1, as the difference of total energies with and without a core hole, corrected on a surface for the hole's periodic images. Each functional takes the same structure, which r²SCAN+rVV10 in our DFT code relaxed, mostly from a learned potential's proposal. Each element's binding energies are tied to one measured line, so the functionals' agreement on their size shows little, and it's their changes between members that test them. The runs have a frozen core, and on our test molecules r²SCAN's 2p shifts of Al, Si, P and S were on average 6 to 7% larger than all-electron PySCF's, by up to 0.6 eV, and some metals' were off by as large a share or more. A small shift whose initial- and final-state parts nearly cancel can be off by a larger one. A member with unlike atoms of an element gives the sort that its note names. Unless the quantity names an element, that atom can be of another element from one member to the next, as the one that binds comes first. Outside metals each face has its own zero, its vacuum level, so a change of binding energy between faces includes that of their potentials, and spectra wouldn't show it as it stands. Members can differ in their site and coverage, and their own records have the known errors."], "members": [{"member": "bare Al(111)", "note": "3d5/2 of Zr in Zr(NMe2)4, bonded to 4 N, and to 2 Al of the surface; counted from free Zr(NMe2)4's Zr bonded to 4 N; its sort is unchecked against measurements", "r²SCAN": -0.71, "RPBE": -0.76, "PBEsol": -0.64}, {"member": "bare Cu(111)", "note": "3d5/2 of Zr in Zr(NMe2)4, bonded to 4 N, and to Cu of the surface; counted from free Zr(NMe2)4's Zr bonded to 4 N; its sort is unchecked against measurements", "r²SCAN": 0.03, "RPBE": -0.15, "PBEsol": 0.09}, {"member": "bare Mo(110)", "note": "3d5/2 of Zr in Zr(NMe2)4, bonded to 4 N; counted from free Zr(NMe2)4's Zr bonded to 4 N; its sort is unchecked against measurements", "r²SCAN": -0.77, "RPBE": -0.86, "PBEsol": -0.55}, {"member": "bare Ru(0001)", "note": "3d5/2 of Zr in Zr(NMe2)4, bonded to 4 N, and to Ru of the surface; counted from free Zr(NMe2)4's Zr bonded to 4 N; its sort is unchecked against measurements", "r²SCAN": -0.26, "RPBE": -0.38, "PBEsol": -0.08}, {"member": "bare Rh(111)", "note": "3d5/2 of Zr in Zr(NMe2)4, bonded to 4 N, and to 3 Rh of the surface; counted from free Zr(NMe2)4's Zr bonded to 4 N; its sort is unchecked against measurements", "r²SCAN": -0.06, "RPBE": -0.18, "PBEsol": 0.11}, {"member": "bare W(110)", "note": "3d5/2 of Zr in Zr(NMe2)4, bonded to 4 N; counted from free Zr(NMe2)4's Zr bonded to 4 N; its sort is unchecked against measurements", "r²SCAN": -0.55, "RPBE": -0.69, "PBEsol": -0.43}, {"member": "bare Ir(111)", "note": "3d5/2 of Zr in Zr(NMe2)4, bonded to 4 N, and to 2 Ir of the surface; counted from free Zr(NMe2)4's Zr bonded to 4 N; its sort is unchecked against measurements", "r²SCAN": 0.4, "RPBE": 0.27, "PBEsol": 0.54}], "agreement": {"margin": 0.1, "all methods": {"on_each_member's_sign": {"agree": 4, "disagree": 1, "too_close_to_tell": 2}, "on_each_pair's_order": {"agree": 18, "disagree": 0, "too_close_to_tell": 3}}, "RPBE against r²SCAN": {"on_each_member's_sign": {"agree": 5, "disagree": 0, "too_close_to_tell": 2}, "on_each_pair's_order": {"agree": 18, "disagree": 0, "too_close_to_tell": 3}, "mean_difference": -0.119, "mean_absolute_difference_as_percent_of_the_mean_size": 29.9, "mean_absolute_difference_in_changes_between_members_as_percent_of_their_mean_size": 9.1}, "PBEsol against r²SCAN": {"on_each_member's_sign": {"agree": 4, "disagree": 0, "too_close_to_tell": 3}, "on_each_pair's_order": {"agree": 19, "disagree": 0, "too_close_to_tell": 2}, "mean_difference": 0.137, "mean_absolute_difference_as_percent_of_the_mean_size": 34.5, "mean_absolute_difference_in_changes_between_members_as_percent_of_their_mean_size": 13.7}}}, {"quantity": "N 1s binding energy from the Fermi level, in eV", "methods_and_checks": ["Plane-wave PAW DFT in VASP 6.6.1, as the difference of total energies with and without a core hole, corrected on a surface for the hole's periodic images. Each functional takes the same structure, which r²SCAN+rVV10 in our DFT code relaxed, mostly from a learned potential's proposal. Each element's binding energies are tied to one measured line, so the functionals' agreement on their size shows little, and it's their changes between members that test them. The runs have a frozen core, and on our test molecules r²SCAN's 2p shifts of Al, Si, P and S were on average 6 to 7% larger than all-electron PySCF's, by up to 0.6 eV, and some metals' were off by as large a share or more. A small shift whose initial- and final-state parts nearly cancel can be off by a larger one. A member with unlike atoms of an element gives the sort that its note names. Unless the quantity names an element, that atom can be of another element from one member to the next, as the one that binds comes first. Outside metals each face has its own zero, its vacuum level, so a change of binding energy between faces includes that of their potentials, and spectra wouldn't show it as it stands. Members can differ in their site and coverage, and their own records have the known errors."], "members": [{"member": "bare Al(111)", "note": "1s of N in Zr(NMe2)4, bonded to 2 C and Zr, and to Al of the surface; its sort is unchecked against measurements", "r²SCAN": 398.64, "RPBE": 398.62, "PBEsol": 398.77}, {"member": "bare Cu(111)", "note": "1s of N in Zr(NMe2)4, bonded to 2 C and Zr, and to Cu of the surface; its sort is unchecked against measurements", "r²SCAN": 398.2, "RPBE": 398.25, "PBEsol": 398.35}, {"member": "bare Mo(110)", "note": "1s of N in Zr(NMe2)4, bonded to 2 C and Zr, and to Mo of the surface; its sort is unchecked against measurements", "r²SCAN": 398.65, "RPBE": 398.65, "PBEsol": 398.78}, {"member": "bare Ru(0001)", "note": "1s of N in Zr(NMe2)4, bonded to 2 C and Zr, and to Ru of the surface; its sort is unchecked against measurements", "r²SCAN": 398.61, "RPBE": 398.62, "PBEsol": 398.75}, {"member": "bare Rh(111)", "note": "1s of N in Zr(NMe2)4, bonded to 2 C and Zr, and to Rh of the surface; its sort is unchecked against measurements", "r²SCAN": 398.49, "RPBE": 398.5, "PBEsol": 398.63}, {"member": "bare W(110)", "note": "1s of N in Zr(NMe2)4, bonded to 2 C and Zr, and to W of the surface; its sort is unchecked against measurements", "r²SCAN": 398.64, "RPBE": 398.66, "PBEsol": 398.8}, {"member": "bare Ir(111)", "note": "1s of N in Zr(NMe2)4, bonded to 2 C and Zr, and to Ir of the surface; its sort is unchecked against measurements", "r²SCAN": 397.92, "RPBE": 398.0, "PBEsol": 398.15}], "agreement": {"margin": 0.1, "all methods": {"on_each_member's_sign": {"agree": 7, "disagree": 0}, "on_each_pair's_order": {"agree": 15, "disagree": 0, "too_close_to_tell": 6}}, "RPBE against r²SCAN": {"on_each_member's_sign": {"agree": 7, "disagree": 0}, "on_each_pair's_order": {"agree": 15, "disagree": 0, "too_close_to_tell": 6}, "mean_difference": 0.0214, "mean_absolute_difference_as_percent_of_the_mean_size": 0.0, "mean_absolute_difference_in_changes_between_members_as_percent_of_their_mean_size": 12.7}, "PBEsol against r²SCAN": {"on_each_member's_sign": {"agree": 7, "disagree": 0}, "on_each_pair's_order": {"agree": 15, "disagree": 0, "too_close_to_tell": 6}, "mean_difference": 0.154, "mean_absolute_difference_as_percent_of_the_mean_size": 0.0, "mean_absolute_difference_in_changes_between_members_as_percent_of_their_mean_size": 11.5}}}, {"quantity": "shift from free Zr(NMe2)4's N bonded to 2 C and Zr, in eV", "methods_and_checks": ["Plane-wave PAW DFT in VASP 6.6.1, as the difference of total energies with and without a core hole, corrected on a surface for the hole's periodic images. Each functional takes the same structure, which r²SCAN+rVV10 in our DFT code relaxed, mostly from a learned potential's proposal. Each element's binding energies are tied to one measured line, so the functionals' agreement on their size shows little, and it's their changes between members that test them. The runs have a frozen core, and on our test molecules r²SCAN's 2p shifts of Al, Si, P and S were on average 6 to 7% larger than all-electron PySCF's, by up to 0.6 eV, and some metals' were off by as large a share or more. A small shift whose initial- and final-state parts nearly cancel can be off by a larger one. A member with unlike atoms of an element gives the sort that its note names. Unless the quantity names an element, that atom can be of another element from one member to the next, as the one that binds comes first. Outside metals each face has its own zero, its vacuum level, so a change of binding energy between faces includes that of their potentials, and spectra wouldn't show it as it stands. Members can differ in their site and coverage, and their own records have the known errors."], "members": [{"member": "bare Al(111)", "note": "1s of N in Zr(NMe2)4, bonded to 2 C and Zr, and to Al of the surface; counted from free Zr(NMe2)4's N bonded to 2 C and Zr; its sort is unchecked against measurements", "r²SCAN": -0.14, "RPBE": -0.2, "PBEsol": -0.14}, {"member": "bare Cu(111)", "note": "1s of N in Zr(NMe2)4, bonded to 2 C and Zr, and to Cu of the surface; counted from free Zr(NMe2)4's N bonded to 2 C and Zr; its sort is unchecked against measurements", "r²SCAN": 0.21, "RPBE": 0.07, "PBEsol": 0.26}, {"member": "bare Mo(110)", "note": "1s of N in Zr(NMe2)4, bonded to 2 C and Zr, and to Mo of the surface; counted from free Zr(NMe2)4's N bonded to 2 C and Zr; its sort is unchecked against measurements", "r²SCAN": 0.44, "RPBE": 0.31, "PBEsol": 0.51}, {"member": "bare Ru(0001)", "note": "1s of N in Zr(NMe2)4, bonded to 2 C and Zr, and to Ru of the surface; counted from free Zr(NMe2)4's N bonded to 2 C and Zr; its sort is unchecked against measurements", "r²SCAN": 0.81, "RPBE": 0.69, "PBEsol": 0.91}, {"member": "bare Rh(111)", "note": "1s of N in Zr(NMe2)4, bonded to 2 C and Zr, and to Rh of the surface; counted from free Zr(NMe2)4's N bonded to 2 C and Zr; its sort is unchecked against measurements", "r²SCAN": 0.78, "RPBE": 0.68, "PBEsol": 0.9}, {"member": "bare W(110)", "note": "1s of N in Zr(NMe2)4, bonded to 2 C and Zr, and to W of the surface; counted from free Zr(NMe2)4's N bonded to 2 C and Zr; its sort is unchecked against measurements", "r²SCAN": 0.71, "RPBE": 0.55, "PBEsol": 0.71}, {"member": "bare Ir(111)", "note": "1s of N in Zr(NMe2)4, bonded to 2 C and Zr, and to Ir of the surface; counted from free Zr(NMe2)4's N bonded to 2 C and Zr; its sort is unchecked against measurements", "r²SCAN": 0.64, "RPBE": 0.55, "PBEsol": 0.78}], "agreement": {"margin": 0.1, "all methods": {"on_each_member's_sign": {"agree": 6, "disagree": 0, "too_close_to_tell": 1}, "on_each_pair's_order": {"agree": 17, "disagree": 0, "too_close_to_tell": 4}}, "RPBE against r²SCAN": {"on_each_member's_sign": {"agree": 6, "disagree": 0, "too_close_to_tell": 1}, "on_each_pair's_order": {"agree": 17, "disagree": 0, "too_close_to_tell": 4}, "mean_difference": -0.114, "mean_absolute_difference_as_percent_of_the_mean_size": 21.4, "mean_absolute_difference_in_changes_between_members_as_percent_of_their_mean_size": 10.1}, "PBEsol against r²SCAN": {"on_each_member's_sign": {"agree": 7, "disagree": 0}, "on_each_pair's_order": {"agree": 17, "disagree": 0, "too_close_to_tell": 4}, "mean_difference": 0.0686, "mean_absolute_difference_as_percent_of_the_mean_size": 12.9, "mean_absolute_difference_in_changes_between_members_as_percent_of_their_mean_size": 16.7}}}, {"quantity": "C 1s binding energy from the Fermi level, in eV", "methods_and_checks": ["Plane-wave PAW DFT in VASP 6.6.1, as the difference of total energies with and without a core hole, corrected on a surface for the hole's periodic images. Each functional takes the same structure, which r²SCAN+rVV10 in our DFT code relaxed, mostly from a learned potential's proposal. Each element's binding energies are tied to one measured line, so the functionals' agreement on their size shows little, and it's their changes between members that test them. The runs have a frozen core, and on our test molecules r²SCAN's 2p shifts of Al, Si, P and S were on average 6 to 7% larger than all-electron PySCF's, by up to 0.6 eV, and some metals' were off by as large a share or more. A small shift whose initial- and final-state parts nearly cancel can be off by a larger one. A member with unlike atoms of an element gives the sort that its note names. Unless the quantity names an element, that atom can be of another element from one member to the next, as the one that binds comes first. Outside metals each face has its own zero, its vacuum level, so a change of binding energy between faces includes that of their potentials, and spectra wouldn't show it as it stands. Members can differ in their site and coverage, and their own records have the known errors."], "members": [{"member": "bare Al(111)", "note": "1s of C in Zr(NMe2)4, bonded to 3 H and N; its sort is unchecked against measurements", "r²SCAN": 285.83, "RPBE": 285.77, "PBEsol": 285.75}, {"member": "bare Cu(111)", "note": "1s of C in Zr(NMe2)4, bonded to 3 H and N; its sort is unchecked against measurements", "r²SCAN": 285.56, "RPBE": 285.55, "PBEsol": 285.46}, {"member": "bare Mo(110)", "note": "1s of C in Zr(NMe2)4, bonded to 3 H and N; its sort is unchecked against measurements", "r²SCAN": 285.65, "RPBE": 285.56, "PBEsol": 285.52}, {"member": "bare Ru(0001)", "note": "1s of C in Zr(NMe2)4, bonded to 3 H and N; its sort is unchecked against measurements", "r²SCAN": 285.48, "RPBE": 285.41, "PBEsol": 285.35}, {"member": "bare Rh(111)", "note": "1s of C in Zr(NMe2)4, bonded to 3 H and N; its sort is unchecked against measurements", "r²SCAN": 285.39, "RPBE": 285.33, "PBEsol": 285.25}, {"member": "bare W(110)", "note": "1s of C in Zr(NMe2)4, bonded to 3 H and N; its sort is unchecked against measurements", "r²SCAN": 285.55, "RPBE": 285.49, "PBEsol": 285.46}, {"member": "bare Ir(111)", "note": "1s of C in Zr(NMe2)4, bonded to 3 H and N; its sort is unchecked against measurements", "r²SCAN": 284.64, "RPBE": 284.66, "PBEsol": 284.62}], "agreement": {"margin": 0.1, "all methods": {"on_each_member's_sign": {"agree": 7, "disagree": 0}, "on_each_pair's_order": {"agree": 15, "disagree": 0, "too_close_to_tell": 6}}, "RPBE against r²SCAN": {"on_each_member's_sign": {"agree": 7, "disagree": 0}, "on_each_pair's_order": {"agree": 15, "disagree": 0, "too_close_to_tell": 6}, "mean_difference": -0.0471, "mean_absolute_difference_as_percent_of_the_mean_size": 0.0, "mean_absolute_difference_in_changes_between_members_as_percent_of_their_mean_size": 10.8}, "PBEsol against r²SCAN": {"on_each_member's_sign": {"agree": 7, "disagree": 0}, "on_each_pair's_order": {"agree": 15, "disagree": 0, "too_close_to_tell": 6}, "mean_difference": -0.0986, "mean_absolute_difference_as_percent_of_the_mean_size": 0.0, "mean_absolute_difference_in_changes_between_members_as_percent_of_their_mean_size": 12.0}}}, {"quantity": "shift from free Zr(NMe2)4's C bonded to 3 H and N, in eV", "methods_and_checks": ["Plane-wave PAW DFT in VASP 6.6.1, as the difference of total energies with and without a core hole, corrected on a surface for the hole's periodic images. Each functional takes the same structure, which r²SCAN+rVV10 in our DFT code relaxed, mostly from a learned potential's proposal. Each element's binding energies are tied to one measured line, so the functionals' agreement on their size shows little, and it's their changes between members that test them. The runs have a frozen core, and on our test molecules r²SCAN's 2p shifts of Al, Si, P and S were on average 6 to 7% larger than all-electron PySCF's, by up to 0.6 eV, and some metals' were off by as large a share or more. A small shift whose initial- and final-state parts nearly cancel can be off by a larger one. A member with unlike atoms of an element gives the sort that its note names. Unless the quantity names an element, that atom can be of another element from one member to the next, as the one that binds comes first. Outside metals each face has its own zero, its vacuum level, so a change of binding energy between faces includes that of their potentials, and spectra wouldn't show it as it stands. Members can differ in their site and coverage, and their own records have the known errors."], "members": [{"member": "bare Al(111)", "note": "1s of C in Zr(NMe2)4, bonded to 3 H and N; counted from free Zr(NMe2)4's C bonded to 3 H and N (the mean of 8 such atoms, at 290.89 eV in r²SCAN, which lie from 290.81 to 290.98); its sort is unchecked against measurements", "r²SCAN": -0.99, "RPBE": -1.08, "PBEsol": -1.02}, {"member": "bare Cu(111)", "note": "1s of C in Zr(NMe2)4, bonded to 3 H and N; counted from free Zr(NMe2)4's C bonded to 3 H and N (the mean of 8 such atoms, at 290.89 eV in r²SCAN, which lie from 290.81 to 290.98); its sort is unchecked against measurements", "r²SCAN": -0.48, "RPBE": -0.65, "PBEsol": -0.48}, {"member": "bare Mo(110)", "note": "1s of C in Zr(NMe2)4, bonded to 3 H and N; counted from free Zr(NMe2)4's C bonded to 3 H and N (the mean of 8 such atoms, at 290.89 eV in r²SCAN, which lie from 290.81 to 290.98); its sort is unchecked against measurements", "r²SCAN": -0.61, "RPBE": -0.81, "PBEsol": -0.61}, {"member": "bare Ru(0001)", "note": "1s of C in Zr(NMe2)4, bonded to 3 H and N; counted from free Zr(NMe2)4's C bonded to 3 H and N (the mean of 8 such atoms, at 290.89 eV in r²SCAN, which lie from 290.81 to 290.98); its sort is unchecked against measurements", "r²SCAN": -0.36, "RPBE": -0.54, "PBEsol": -0.35}, {"member": "bare Rh(111)", "note": "1s of C in Zr(NMe2)4, bonded to 3 H and N; counted from free Zr(NMe2)4's C bonded to 3 H and N (the mean of 8 such atoms, at 290.89 eV in r²SCAN, which lie from 290.81 to 290.98); its sort is unchecked against measurements", "r²SCAN": -0.36, "RPBE": -0.52, "PBEsol": -0.33}, {"member": "bare W(110)", "note": "1s of C in Zr(NMe2)4, bonded to 3 H and N; counted from free Zr(NMe2)4's C bonded to 3 H and N (the mean of 8 such atoms, at 290.89 eV in r²SCAN, which lie from 290.81 to 290.98); its sort is unchecked against measurements", "r²SCAN": -0.43, "RPBE": -0.64, "PBEsol": -0.49}, {"member": "bare Ir(111)", "note": "1s of C in Zr(NMe2)4, bonded to 3 H and N; counted from free Zr(NMe2)4's C bonded to 3 H and N (the mean of 8 such atoms, at 290.89 eV in r²SCAN, which lie from 290.81 to 290.98); its sort is unchecked against measurements", "r²SCAN": -0.69, "RPBE": -0.81, "PBEsol": -0.61}], "agreement": {"margin": 0.1, "all methods": {"on_each_member's_sign": {"agree": 7, "disagree": 0}, "on_each_pair's_order": {"agree": 16, "disagree": 0, "too_close_to_tell": 5}}, "RPBE against r²SCAN": {"on_each_member's_sign": {"agree": 7, "disagree": 0}, "on_each_pair's_order": {"agree": 16, "disagree": 0, "too_close_to_tell": 5}, "mean_difference": -0.161, "mean_absolute_difference_as_percent_of_the_mean_size": 28.8, "mean_absolute_difference_in_changes_between_members_as_percent_of_their_mean_size": 19.8}, "PBEsol against r²SCAN": {"on_each_member's_sign": {"agree": 7, "disagree": 0}, "on_each_pair's_order": {"agree": 16, "disagree": 0, "too_close_to_tell": 5}, "mean_difference": 0.00429, "mean_absolute_difference_as_percent_of_the_mean_size": 5.4, "mean_absolute_difference_in_changes_between_members_as_percent_of_their_mean_size": 20.1}}}, {"quantity": "shift from the substrate's own line, of a surface atom that the species has changed, in eV", "methods_and_checks": ["Plane-wave PAW DFT in VASP 6.6.1, as the difference of total energies with and without a core hole, corrected on a surface for the hole's periodic images. Each functional takes the same structure, which r²SCAN+rVV10 in our DFT code relaxed, mostly from a learned potential's proposal. Each element's binding energies are tied to one measured line, so the functionals' agreement on their size shows little, and it's their changes between members that test them. The runs have a frozen core, and on our test molecules r²SCAN's 2p shifts of Al, Si, P and S were on average 6 to 7% larger than all-electron PySCF's, by up to 0.6 eV, and some metals' were off by as large a share or more. A small shift whose initial- and final-state parts nearly cancel can be off by a larger one. A member with unlike atoms of an element gives the sort that its note names. Unless the quantity names an element, that atom can be of another element from one member to the next, as the one that binds comes first. Outside metals each face has its own zero, its vacuum level, so a change of binding energy between faces includes that of their potentials, and spectra wouldn't show it as it stands. Members can differ in their site and coverage, and their own records have the known errors."], "members": [{"member": "bare Al(111)", "note": "2p3/2 of surface Al bonded to 6 Al, and to N of the species; its sort is unchecked against measurements", "r²SCAN": 0.28, "RPBE": 0.31, "PBEsol": 0.3}, {"member": "bare Cu(111)", "note": "2p3/2 of surface Cu bonded to 9 Cu, and to N of the species; its sort is unchecked against measurements", "r²SCAN": -0.21, "RPBE": -0.21, "PBEsol": -0.21}, {"member": "bare Mo(110)", "note": "3d5/2 of surface Mo bonded to 10 Mo, and to N of the species; its sort is unchecked against measurements", "r²SCAN": -0.08, "RPBE": -0.09, "PBEsol": -0.09}, {"member": "bare Ru(0001)", "note": "3d5/2 of surface Ru bonded to 9 Ru, and to N of the species; its sort is unchecked against measurements", "r²SCAN": -0.21, "RPBE": -0.2, "PBEsol": -0.18}, {"member": "bare Rh(111)", "note": "3d5/2 of surface Rh bonded to 9 Rh, and to N and Zr of the species; its sort is unchecked against measurements", "r²SCAN": -0.04, "RPBE": -0.07, "PBEsol": -0.08}, {"member": "bare W(110)", "note": "4f7/2 of surface W bonded to 10 W, and to N of the species; its sort is unchecked against measurements", "r²SCAN": -0.12, "RPBE": -0.12, "PBEsol": -0.1}, {"member": "bare Ir(111)", "note": "4f7/2 of surface Ir bonded to 9 Ir, and to N of the species; its sort is unchecked against measurements", "r²SCAN": -0.12, "RPBE": -0.12, "PBEsol": -0.12}], "agreement": {"margin": 0.1, "all methods": {"on_each_member's_sign": {"agree": 4, "disagree": 0, "too_close_to_tell": 3}, "on_each_pair's_order": {"agree": 8, "disagree": 0, "too_close_to_tell": 13}}, "RPBE against r²SCAN": {"on_each_member's_sign": {"agree": 5, "disagree": 0, "too_close_to_tell": 2}, "on_each_pair's_order": {"agree": 10, "disagree": 0, "too_close_to_tell": 11}, "mean_difference": 0.0, "mean_absolute_difference_as_percent_of_the_mean_size": 7.5, "mean_absolute_difference_in_changes_between_members_as_percent_of_their_mean_size": 11.9}, "PBEsol against r²SCAN": {"on_each_member's_sign": {"agree": 4, "disagree": 0, "too_close_to_tell": 3}, "on_each_pair's_order": {"agree": 8, "disagree": 0, "too_close_to_tell": 13}, "mean_difference": 0.00286, "mean_absolute_difference_as_percent_of_the_mean_size": 11.3, "mean_absolute_difference_in_changes_between_members_as_percent_of_their_mean_size": 15.7}}}]}